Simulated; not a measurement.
{"subject": "Diffusion of one Fe adatom on bare AlN(10-10)", "series": ["Adatoms on bare AlN(10-10), in which the adatom changes", "Fe adatoms on bare faces of compounds and semiconductors, in which the substrate changes"], "substrate": "The cell has Al₄₈N₄₈ and one adatom, in 10.56 × 9.95 Å at 118°, and is 24.4 Å high. The slab was cut from the bulk crystal, with 4 bilayers and a bare, relaxed back. The lowest 2 are held. Its lattice constants are r²SCAN+rVV10's. The clean slab was relaxed in each semilocal method, also from one random shake, which found nothing lower by over 0.02 eV.", "method": {"r²SCAN+rVV10": "Plane-wave PAW in the DFT code, with a cutoff of 510 eV (the middle of a smooth one), 2 × 2 k-points centred on Γ, Gaussian smearing of 0.01 eV extrapolated to zero, and a dipole correction. Spin is collinear, with a free moment. Each site and saddle is converged to 0.03 eV/Å on DFT's own forces, and each saddle's DFT curvature along its path is negative or nearly zero, unless a doubt says otherwise. Forces had an SCF tolerance of 1e-6 eV an atom, which is looser than the default. Each energy had the default, and the program's search for lower electronic states.", "rev-vdW-DF2": "Converged in the same way in the same cell, with a cutoff of 510 eV. It had a search of its own, from r²SCAN+rVV10's paths. Its search took in a site that another search had found, and that proved lower in this method.", "PBEsol": "Converged in the same way in the same cell, with a cutoff of 510 eV. r²SCAN+rVV10's points didn't give its barriers, so it had a search of its own, from those paths.", "HSE06+D3(BJ)": "Single points on r²SCAN+rVV10's structures, at 510 eV, with the search for lower electronic states. D3 has its published weights, under which its coefficients can jump along a path, so the barriers are HSE06's without it. Only each route's highest saddle was repeated.", "search": "The learned potential PET-OMat-S v1.0.0, corrected to this case's 37 r²SCAN+rVV10 points, proposed the structures. From 14 unlike places it found 4 sites and traced 10 paths between sites. Exchange with the surface's atoms isn't covered. Every energy here is DFT's, but which sites a saddle joins, and the stability of each point in other directions, rest on that corrected potential. One more round let routes stop at minima beneath the surface that lie above the lowest site, and gave no clearly lower route on the corrected potential.", "left_out": "The energies have no zero-point or thermal part, and no spin–orbit coupling. The cell is neutral, and the surface has no defects but those named."}, "known_errors": ["Against 87 measured barriers on flat faces, mostly of metals, r²SCAN+rVV10's median error is 26% (0.08 eV), more often too high than too low, which misses our mark of 20%. Between cases that share an adatom or a substrate and differ by over 0.1 eV, it has the right order in 169 of 186 pairs, with a mean error of 47% of the mean difference. The measurements have errors too, and those of different laboratories sometimes differ severalfold. Only 9 of them aren't on metals (Ge(001), Si(001), TiO2(110), graphene), and there the median error is 31% (0.09 eV), or 26% in PBEsol.", "Against 26 measured adsorption energies of metal atoms, nearly all on metals, r²SCAN+rVV10's median error is 26% (0.53 eV; always guessing the measured median gives 15%), and it binds too strongly in 21. That misses our mark of 10%.", "A harder search from other starts, begun on another potential, was made for 19 random cases of this sort (4 slower ones, on the less symmetric faces above all, had not ended, and may do worse). It changed 1 of 18 barriers by over 0.03 eV (+0.12 eV), and 3 more had a value in only one of the searches. Rearranged structures are only met by chance, and it met one over 0.1 eV below the usual search's lowest in 4 of those cases. In one its lowest site was 0.1 eV (3%) lower.", "Thicker or wider slabs of this sort weren't tried with an adatom."], "meanings": "An adsorption energy is from the clean slab and the free atom, and is negative where the atom binds. A barrier for hopping is the highest saddle on the lowest route that was found from the adatom's lowest site to a copy of it, less that site's energy. A structure counts as rearranged, and not as a site, if an atom of the slab has left its place, or if the adatom lies over 2 Å below where it would touch the slab from above (by covalent radii).", "energies_eV": {"adsorption energy": {"r²SCAN+rVV10": -2.726, "rev-vdW-DF2": -2.538, "PBEsol": -2.959, "HSE06+D3(BJ)": -2.46}}, "not_found": ["The barrier for hopping in the easiest direction isn't given, as the searches disagree on the route. r²SCAN+rVV10's has its top at 0.33 eV, and at 0.31 in rev-vdW-DF2, whose own search found another at 0.21. Which of them is right wasn't settled.", "Nor is the barrier for hopping in any other direction."], "agreement_between_methods": ["The adsorption energy spans 0.499 eV among these 4 methods, or 19% of their mean size.", "They agree on the sign of each energy that more than one of them gives."], "sites_and_saddles_in_r²SCAN+rVV10": {"lowest site": {"nearest_neighbours_A": "1 N at 1.94, 1 Al at 2.61", "height_over_the_clean_slab's_outermost_atom_A": 1.65, "most_displaced_atom_of_the_slab": "Al, by 0.26 Å", "adatom's_Bader_charge_e": 0.02, "adatom's_Hirshfeld_moment_muB": 3.76, "cell's_moment_muB": 4.0, "highest_filled_and_lowest_empty_level_at_the_sampled_k_points_from_the_vacuum_eV": {"r²SCAN+rVV10": [-4.48, -2.86], "HSE06+D3(BJ)": [-4.72, -2.35]}, "atoms_around_the_adatom_A": "Fe 0.00 0.00 0.00; N 0.53 -1.00 -1.58; Al -0.97 1.82 -1.60; Al 1.64 0.30 -2.45; Al -1.17 -1.19 -2.45; N 0.71 1.94 -2.51; N -2.01 0.49 -2.51; Al 1.37 -2.58 -1.85; N 3.26 0.46 -1.65; N -2.21 -2.46 -1.65; Al 1.73 3.31 -1.84; Al -3.71 0.40 -1.84"}, "saddle of the hop in the easiest direction, whose barrier isn't given": {"energy_over_the_lowest_site_eV": 0.333, "nearest_neighbours_A": "1 N at 2.09, 1 Al at 2.59, 1 Al at 2.61", "height_over_the_clean_slab's_outermost_atom_A": 1.5, "most_displaced_atom_of_the_slab": "Al, by 0.23 Å", "adatom's_Bader_charge_e": 0.07, "adatom's_Hirshfeld_moment_muB": 3.78, "cell's_moment_muB": 4.0, "highest_filled_and_lowest_empty_level_at_the_sampled_k_points_from_the_vacuum_eV": {"r²SCAN+rVV10": [-4.34, -3.08], "HSE06+D3(BJ)": [-4.73, -2.44]}, "adatom's_rough_share_of_the_motion_along_the_path": 0.85, "atoms_around_the_adatom_A": "Fe 0.00 0.00 0.00; N -0.18 -1.50 -1.45; Al -1.70 1.28 -1.47; Al 0.90 -0.29 -2.44; N -0.04 1.35 -2.41; N 2.46 -0.10 -1.49; Al 0.96 2.68 -1.58; Al -1.89 -1.73 -2.24; Al 0.61 -3.10 -1.70; N -2.76 -0.07 -2.31; Al 3.33 -1.63 -1.70; N -2.57 2.85 -1.51"}, "saddle of the hop in another direction, whose barrier isn't given": {"energy_over_the_lowest_site_eV": 1.351, "nearest_neighbours_A": "2 Al at 2.62", "height_over_the_clean_slab's_outermost_atom_A": 1.95, "most_displaced_atom_of_the_slab": "Al, by 0.08 Å", "adatom's_Bader_charge_e": -0.06, "adatom's_Hirshfeld_moment_muB": 3.87, "cell's_moment_muB": 4.0, "highest_filled_and_lowest_empty_level_at_the_sampled_k_points_from_the_vacuum_eV": {"r²SCAN+rVV10": [-4.91, -3.69], "HSE06+D3(BJ)": [-5.15, -3.11]}, "adatom's_rough_share_of_the_motion_along_the_path": 0.97, "atoms_around_the_adatom_A": "Fe 0.00 0.00 0.00; Al 1.17 1.09 -2.08; Al -1.56 -0.36 -2.08; N 0.14 -0.26 -2.84; N 0.33 2.66 -1.95; N -2.40 1.21 -1.95; Al 1.03 -1.92 -2.74; N 2.66 -1.71 -1.94; N -0.06 -3.16 -1.94; Al -1.31 2.45 -2.72; N 2.87 1.21 -2.79; N -2.60 -1.71 -2.79"}, "other site 1": {"energy_over_the_lowest_site_eV": 0.208, "nearest_neighbours_A": "2 N at 2.31, 1 Al at 2.42, 1 N at 2.47, 1 Al at 2.69, 1 Al at 2.70", "height_over_the_clean_slab's_outermost_atom_A": 1.28, "most_displaced_atom_of_the_slab": "Al, by 0.25 Å", "adatom's_Bader_charge_e": 0.06, "adatom's_Hirshfeld_moment_muB": 3.67, "cell's_moment_muB": 4.0, "highest_filled_and_lowest_empty_level_at_the_sampled_k_points_from_the_vacuum_eV": {"r²SCAN+rVV10": [-4.62, -3.23]}, "atoms_around_the_adatom_A": "Fe 0.00 0.00 0.00; N -0.69 -1.81 -1.25; N 1.89 -0.43 -1.25; Al 0.36 -0.67 -2.30; N -0.53 0.99 -2.20; Al -2.18 0.92 -1.28; Al 0.45 2.33 -1.28; Al 0.09 -3.42 -1.48; Al 2.80 -1.97 -1.48; Al -2.40 -2.08 -2.02; Al 3.06 0.84 -2.02; N -3.27 -0.41 -2.08; N 2.16 2.49 -2.08; N -3.07 2.48 -1.29; N -0.35 3.93 -1.29"}}, "in_the_other_searches": {"rev-vdW-DF2": {"lowest site": {"nearest_neighbours_A": "1 N at 2.10, 1 N at 2.11, 2 Al at 2.49, 1 Al at 2.66", "size_of_the_adatom's_moment_muB": 3.52}, "saddle of the easiest hop": {"nearest_neighbours_A": "1 N at 1.90, 1 Al at 2.39", "size_of_the_adatom's_moment_muB": 3.7}}, "PBEsol": {"lowest site": {"nearest_neighbours_A": "2 N at 2.06, 2 Al at 2.46, 1 Al at 2.61", "size_of_the_adatom's_moment_muB": 3.48}, "saddle of the easiest hop": {"nearest_neighbours_A": "1 N at 1.87, 1 Al at 2.37", "size_of_the_adatom's_moment_muB": 3.7}}}, "clean_surface": {"band_edges_on_a_Γ_centred_2x2_mesh_from_the_vacuum_eV": {"r²SCAN+rVV10": [-5.83, -2.68], "HSE06+D3(BJ)": [-6.3, -2.43]}, "the_same_at_the_k_points_of_the_adatom's_runs,_which_can_miss_the_edges": {"r²SCAN+rVV10": [-5.83, -2.68], "HSE06+D3(BJ)": [-6.3, -2.43]}}, "free_atom": {"moment_muB": {"r²SCAN+rVV10": 4.0, "rev-vdW-DF2": 4.0, "PBEsol": 4.0, "HSE06+D3(BJ)": 4.0}}, "run_times": ["r²SCAN+rVV10 relaxation of a clean slab (96 atoms): 56 s on 16 vCPUs (AMD EPYC).", "search for sites and paths on the learned potential PET-OMat-S v1.0.0 (97 atoms): 207 s on 8 vCPUs (AMD EPYC).", "r²SCAN+rVV10 single points that steer the search in the DFT code, 10 runs (97 atoms): 12 to 27 s each on one H100.", "search for sites and paths on the learned potential PET-OMat-S v1.0.0, corrected to the DFT points so far, 13 runs (97 atoms): 172 to 590 s each on 8 vCPUs (AMD EPYC, Intel Xeon).", "r²SCAN+rVV10 points that settle a minimum, and its search for lower states, in the DFT code, 3 runs (97 atoms): 35 to 61 s each on one H100.", "r²SCAN+rVV10 points that settle a saddle, and its search for lower states, in the DFT code, 2 runs (97 atoms): 54 to 61 s each on one H100.", "r²SCAN+rVV10 single point of a clean slab, with the search for lower states, in the DFT code (96 atoms): 42 s on 16 vCPUs (AMD EPYC).", "r²SCAN+rVV10 states of a free atom in the DFT code (1 atoms): 74 s on 8 vCPUs (AMD EPYC).", "r²SCAN+rVV10 single point of a clean slab, for its band edges, in the DFT code (96 atoms): 10 s on one H200.", "r²SCAN+rVV10 single points for the adatom's vibrations in the DFT code, 3 runs (97 atoms): 23 to 36 s each on one H100.", "rev-vdW-DF2 relaxation of a clean slab, 2 runs (96 atoms): 24 to 69 s each on 16 vCPUs (AMD EPYC).", "rev-vdW-DF2 single point of a clean slab, with the search for lower states, in the DFT code (96 atoms): 47 s on 16 vCPUs (AMD EPYC).", "rev-vdW-DF2 states of a free atom in the DFT code (1 atoms): 270 s on 8 vCPUs (AMD EPYC).", "rev-vdW-DF2 points that settle a minimum, and its search for lower states, in the DFT code, 4 runs (97 atoms): 28 to 51 s each on one H100.", "rev-vdW-DF2 points that settle a saddle, and its search for lower states, in the DFT code, 3 runs (97 atoms): 38 to 55 s each on one H100.", "PBEsol relaxation of a clean slab, 2 runs (96 atoms): 17 to 50 s each on 16 vCPUs (AMD EPYC).", "PBEsol single point of a clean slab, with the search for lower states, in the DFT code (96 atoms): 44 s on 16 vCPUs (AMD EPYC).", "PBEsol states of a free atom in the DFT code (1 atoms): 42 s on 8 vCPUs (AMD EPYC).", "PBEsol points that settle a minimum, and its search for lower states, in the DFT code, 3 runs (97 atoms): 30 to 40 s each on one H100.", "PBEsol points that settle a saddle, and its search for lower states, in the DFT code, 3 runs (97 atoms): 34 to 89 s each on one H100.", "PBEsol single points that steer the search in the DFT code, 4 runs (97 atoms): 11 to 16 s each on one H100.", "HSE06+D3(BJ) single point of a clean slab, with the search for lower states, in the DFT code (96 atoms): 28 s on one H100.", "HSE06+D3(BJ) states of a free atom in the DFT code (1 atoms): 283 s on 8 vCPUs (Intel Xeon).", "HSE06+D3(BJ) single point of a clean slab, for its band edges, in the DFT code (96 atoms): 8 s on one H100.", "HSE06+D3(BJ) single points, with the search for lower states, in the DFT code (97 atoms): 133 s on one H100.", "rev-vdW-DF2 single points that steer the search in the DFT code, 5 runs (97 atoms): 14 to 19 s each on one H100."]}